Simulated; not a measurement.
{"formula": "Mn2Co3Ga", "space_group": "Cmmm", "property": "electric field gradients and quadrupole couplings", "method": {"name": "r²SCAN", "program": "dft", "known_error": "In our tests on 74 crystals, none a known magnet or with a U, 83 quadrupole couplings lay typically 10% from the measured ones, but small ones can be far off, and in four salts with nearly degenerate d orbitals Fe's Mössbauer splittings were mostly 1.6 to 3 times too large."}, "notes": ["The gradients are for atoms at rest. Vzz is the tensor's principal value of largest size. A coupling is the size of eQVzz/h, for the isotope's tabulated quadrupole moment Q (Stone, IAEA, INDC(NDS)-0833, 2021). A site's number counts its element's sites in the structure's order.", "The gradients are those of the magnetic state, whose order, uneven filling of the orbitals or slight distortion can give a site a gradient or an asymmetry that the structure's symmetry forbids. Where it makes a site's atoms differ, the largest is given. An NQR line leaves out the hyperfine field of that order, which would split it.", "The remaining notes are on the crystal's structure and ground state.", "r²SCAN puts the magnetic metals Cr, Fe and Co too low in energy beside many of their compounds, so one that has been made can seem unstable, most of all where that element is among its competing phases.", "r²SCAN can give a metal moments that are too large, or that the real one lacks, and can choose the wrong order.", "r²SCAN's large moments on Mn made several metals' volumes over 5% too large in our tests."], "caution": "Some of these results are doubtful; see the notes after them.", "values": {"sites": {"Mn1": {"Vzz_1e21_V_per_m2": 0.44, "asymmetry": 0.45, "isotope": "55Mn", "quadrupole_coupling_size_MHz": 3.55, "highest_NQR_line_MHz": 1.03}, "Mn2": {"Vzz_1e21_V_per_m2": 1.34, "asymmetry": 0.91, "isotope": "55Mn", "quadrupole_coupling_size_MHz": 10.7, "highest_NQR_line_MHz": 2.87}, "Mn3": {"Vzz_1e21_V_per_m2": 1.25, "asymmetry": 0.04, "isotope": "55Mn", "quadrupole_coupling_size_MHz": 9.96, "highest_NQR_line_MHz": 2.99}, "Co1": {"Vzz_1e21_V_per_m2": 0.91, "asymmetry": 0.32, "isotope": "59Co", "quadrupole_coupling_size_MHz": 9.27, "highest_NQR_line_MHz": 1.97}, "Co2": {"Vzz_1e21_V_per_m2": -2.29, "asymmetry": 0.14, "isotope": "59Co", "quadrupole_coupling_size_MHz": 23.2, "highest_NQR_line_MHz": 4.96}, "Ga": {"Vzz_1e21_V_per_m2": -1.24, "asymmetry": 0.25, "Vzz_axis": "along c", "isotope": "69Ga", "quadrupole_coupling_size_MHz": 5.13, "highest_NQR_line_MHz": 2.59}}}, "structure": {"cell": {"a": 4.021, "b": 12.115, "c": 5.814}, "sites": [["Mn", "2a", 0, 0, 0], ["Mn", "2d", 0, 0, 0.5], ["Mn", "4i", 0, 0.3373, 0], ["Co", "4l", 0, 0.5, 0.2441], ["Co", "8n", 0, 0.1696, 0.2482], ["Ga", "4j", 0, 0.3404, 0.5]], "relaxed_in": "r²SCAN", "starting_structure": "a calculated one from the Alexandria database"}, "ground_state": {"method": "r²SCAN", "program": "dft", "energy_above_hull_meV_per_atom": 45, "magnetic_order": "antiferromagnetic"}, "notes_on_the_results": {"notes": ["By Löwdin's projections, Ga's p orbital along the axis of Vzz holds 1.00 electrons, and the two across it 0.91 each on average. These counts move charge from anions to cations, so they compare only between sites with like neighbours, and to about 0.03 electron. In our tests an imbalance of under 0.2 electron followed the gradient poorly.", "At Mn1, Mn2, Mn3, Co1 and Co2, a coarser mesh of k-points may change the gradient by up to a quarter, or by 0.04 × 10²¹ V/m² where it is small.", "Where the asymmetry is near 1, Vzz's sign and axis say little.", "The remaining notes are on the crystal's structure and ground state.", "Another structure of this formula, one built by analogy with a form of Fe₂Co₃Ga, in space group P-3m1, lies 20 meV per atom below the crystal."]}, "run_times": {"this_property": ["r²SCAN single point with electric field gradients, 2 runs (24 atoms, spin-polarised): 54 s (324 k-points) and 1.8 min (672 k-points) on 16 vCPUs (AMD EPYC).", "r²SCAN single point (24 atoms, 288 k-points, spin-polarised): 64 s on 16 vCPUs (AMD EPYC).", "Together these used 60 vCPU-minutes."]}}